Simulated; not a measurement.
{"formula": "Ti11Ir4Zn9", "space_group": "Cmmm", "property": "Mössbauer parameters", "of": {"nucleus": "193Ir"}, "method": {"name": "r²SCAN", "program": "dft", "known_error": "These runs use the DFT code's usual PAW data, as the ground state did."}, "notes": ["The hyperfine field rests on the calculated magnetic order, leaves out its orbital and dipolar parts, which can be as large, and isn't given as a value. It has hardly been tested at this nucleus, and may be several times off.", "Spin–orbit coupling is left out, which can move the gradients at and beside Ir. In our tests it moved some heavy elements' by next to nothing, and Bi's in Bi₂Se₃ by over half.", "The gradients are those of the magnetic state, whose order, uneven filling of the orbitals or slight distortion can give a site a gradient or an asymmetry that the structure's symmetry forbids.", "The remaining notes are on the crystal's structure and ground state.", "r²SCAN can give a metal moments that are too large, or that the real one lacks, and can choose the wrong order."], "values": {"sites": {"Ir": {"isomer_shift_mm_per_s": 2.19, "quadrupole_splitting_mm_per_s": -3.1, "Vzz_1e21_V_per_m2": -19.5, "asymmetry": 0.43, "Vzz_axis": "at 84° to its shortest bond (to Ti)", "contact_hyperfine_field_T": null}}}, "structure": {"cell": {"a": 12.93, "b": 19.501, "c": 2.972}, "sites": [["Ti", "2a", 0, 0, 0], ["Ti", "4g", 0.2947, 0, 0], ["Ti", "4i", 0, 0.158, 0], ["Ti", "4i", 0, 0.3653, 0], ["Ti", "8p", 0.2307, 0.1757, 0], ["Ir", "8q", 0.1569, 0.3967, 0.5], ["Zn", "2c", 0.5, 0, 0.5], ["Zn", "8q", 0.1029, 0.2613, 0.5], ["Zn", "8q", 0.1391, 0.071, 0.5]], "relaxed_in": "r²SCAN", "starting_structure": "a calculated one from the Alexandria database"}, "ground_state": {"method": "r²SCAN", "program": "dft", "energy_above_hull_meV_per_atom": 45, "magnetic_order": "ferromagnetic"}, "notes_on_the_results": {"notes": ["The parameters are for atoms at rest. Velocities are for the γ ray of 73 keV. The splitting has the sign of eQVzz, for the ground level's tabulated quadrupole moment Q of +751 mb (Stone, IAEA, INDC(NDS)-0833, 2021).", "At Ir the calculation gives a contact hyperfine field of −2.7 T, counted as positive along the crystal's net spin moment.", "By Löwdin's projections in the DFT code, Ir's d orbitals hold 8.05 electrons, and dxy + dx²−y² − (dxz + dyz)/2 − dz² is −0.07, with z along the axis of Vzz. These counts move charge from anions to cations, so they compare only between sites with like neighbours, and to about 0.03 electron. A positive imbalance makes Vzz more positive, but uneven p orbitals, which aren't counted, often outweigh it.", "The isomer shift is against Ir metal, from the density at the nucleus by a straight line that is fitted to the measured shifts of 7 sites. So few sites make the known error itself unsure, and five of them are complex ions, which we calculated in salts of our own choice."]}, "run_times": {"this_property": ["r²SCAN single point with electric field gradients (24 atoms, 550 k-points, spin-polarised): 13 min on 16 vCPUs (Intel Xeon).", "r²SCAN single point with electric field gradients on a coarser k-mesh as a check (24 atoms, 240 k-points, spin-polarised): 2.7 min on 16 vCPUs (Intel Xeon).", "r²SCAN single point (24 atoms, 384 k-points, spin-polarised): 5.0 min on 16 vCPUs (Intel Xeon).", "Together these used 5.5 vCPU-hours."]}}